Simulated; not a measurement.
{"formula": "CaUSbO2", "space_group": "I4mm", "property": "electric field gradients and quadrupole couplings", "method": {"name": "r²SCAN", "program": "dft", "known_error": "In our tests on 74 crystals, none a known magnet or with a U, 83 quadrupole couplings lay typically 10% from the measured ones, but small ones can be far off, and in four salts with nearly degenerate d orbitals Fe's Mössbauer splittings were mostly 1.6 to 3 times too large."}, "notes": ["The gradients are for atoms at rest. Vzz is the tensor's principal value of largest size. A coupling is the size of eQVzz/h, for the isotope's tabulated quadrupole moment Q (Stone, IAEA, INDC(NDS)-0833, 2021).", "Spin–orbit coupling is left out, which can move the gradients at and beside U and Sb. In our tests it moved some heavy elements' by next to nothing, and Bi's in Bi₂Se₃ by over half.", "The remaining notes are on the crystal's structure and ground state.", "A partly filled 5f shell has several states in r²SCAN, and a calculation can end in one that is up to 0.1 eV per atom above the lowest, with another gap and another ranking of the magnetic orders. In our tests, r²SCAN's volumes for metals with moments on uranium ran from 4% too small to 7% too large.", "DFT can miss strong correlation in the 5f bands of uranium, so the real states at the Fermi level may be quite different.", "Without a U, r²SCAN can turn an insulating oxide or halide with moments into a metal.", "r²SCAN can give a metal moments that are too large, or that the real one lacks, and can choose the wrong order."], "caution": "Some of these results are doubtful; see the notes after them.", "structure": {"cell": {"a": 3.884, "c": 13.111}, "sites": [["Ca", "2a", 0, 0, 0], ["U", "2a", 0, 0, 0.322], ["Sb", "2a", 0, 0, 0.6606], ["O", "4b", 0, 0.5, 0.3986]], "relaxed_in": "r²SCAN", "starting_structure": "a calculated one from the Alexandria database"}, "values": {"sites": {"Ca": {"Vzz_1e21_V_per_m2": 0.32, "asymmetry": 0.24, "isotope": "43Ca", "quadrupole_coupling_size_MHz": 0.319, "highest_NQR_line_MHz": 0.068}, "U": {"Vzz_1e21_V_per_m2": null}, "Sb": {"Vzz_1e21_V_per_m2": -30.8, "asymmetry": 0.02, "Vzz_axis": "along c", "isotope": "121Sb", "quadrupole_coupling_size_MHz": 404, "highest_NQR_line_MHz": 121}, "O": {"Vzz_1e21_V_per_m2": -1.54, "asymmetry": 0.24, "isotope": "17O", "quadrupole_coupling_size_MHz": 0.955, "highest_NQR_line_MHz": 0.283}}}, "ground_state": {"method": "r²SCAN", "program": "dft", "energy_above_hull_meV_per_atom": 31, "magnetic_order": "antiferromagnetic", "kind_of_order_is_decided_in_this_method": false}, "notes_on_the_results": {"notes": ["In 10²¹ V/m², Vzz comes out as +17.3 (asymmetry 0.06) at U. That isn't given as a value, since the f shell may be partly filled, and this calculation can't be relied on for which of its orbitals are filled.", "By Löwdin's projections, Sb's p orbital along the axis of Vzz holds 1.42 electrons, and the two across it 1.14 each on average. These counts move charge from anions to cations, so they compare only between sites with like neighbours, and to about 0.03 electron. In our tests such counts followed large changes of a gradient, but not always those of about 10%.", "At Ca and O, a coarser mesh of k-points may change the gradient by up to a quarter, or by 0.04 × 10²¹ V/m² where it is small.", "The gradients are those of the magnetic state, whose order, uneven filling of the orbitals or slight distortion can give a site a gradient or an asymmetry that the structure's symmetry forbids. Where it makes a site's atoms differ, the largest is given. Vzz runs from −30.8 to −29.5 at Sb, from +0.30 to +0.32 at Ca and from −1.54 to −1.25 at O. An NQR line leaves out the hyperfine field of that order, which would split it.", "The remaining notes are on the crystal's structure and ground state.", "The ground state's moments on uranium are the spins alone, without the orbital moments that spin–orbit coupling brings. The real moments on uranium, and their order, may be quite different, and in many such metals they vanish.", "The magnetic order is undecided, since the lowest states are too close to rank with confidence.", "In its magnetic order, a distortion shifts atoms by up to 0.02 Å, which is averaged out in the structure that is given.", "Spin–orbit coupling takes the ground state's density of states at the Fermi level from 0.30 to 0.37 per eV per atom."]}, "run_times": {"this_property": ["r²SCAN single point with electric field gradients (20 atoms, 500 k-points, spin-polarised): 6.1 min on 32 vCPUs (Intel Xeon).", "r²SCAN single point with electric field gradients (20 atoms, 300 k-points, spin-polarised): 19 min on 16 vCPUs (Intel Xeon).", "r²SCAN single point (20 atoms, 400 k-points, spin-polarised): 18 min on 16 vCPUs (Intel Xeon).", "Together these used 13 vCPU-hours."]}}